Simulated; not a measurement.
{"fragment": "CHOH", "formula": "CH2O", "covered_by": "CH2CHCH2*, 3 in the cell, or 2.7 a nm²", "face": "Mo(110)", "about": "Part of a network of reactions for the thermal atomic layer deposition of Mo on itself. The slab was cut from the crystal at rev-vdW-DF2's lattice (a = 3.149 Å), and is 6.7 Å thick, with its lowest 50% of atoms held. In rev-vdW-DF2's tests of this slab with Cl, CO and an adatom, a finer k-mesh than the energies' moved an energy of adsorption by up to 0.03 eV (1.5%), a wider cell (where the site was the same) by 0.02 eV (0.8%), and more held layers by 0.02 eV (0.9%), where the percentages are of those energies' mean size. ", "method": "Plane-wave PAW DFT in our DFT code. rev-vdW-DF2 made the structures and vibrations, from starts that learned potentials proposed, and r²SCAN+rVV10, optB88-vdW and RPBE are single points on those structures. optB88-vdW is close kin to rev-vdW-DF2, so their agreement shows little. RPBE has no dispersion, so it binds large fragments too weakly, to the slab and to each other. A star marks what is adsorbed. Energies are electronic, with no zero-point energy unless they say so. PET-MAD ran with D3 dispersion. The slab is Mo64, with its lowest 32 atoms held, in a cell of 1.12 nm² by 22.5 Å, with a dipole correction. Its k-mesh is 2×2 shifted for structures and 3×3 for energies, which are extrapolated from a Gaussian smearing of 0.2 eV. Each energy had a search for lower electronic states. rev-vdW-DF2's also tested for a magnet, and the other methods have spin only where it found one. In a bond or a structure the slab's atoms are marked (s) and the layer's (l), and z is from the slab's highest atom under the layer alone. Atoms count as bonded within 1.22 times the sum of their covalent radii plus 0.1 Å, and hollows of different stacking aren't told apart. Wavenumbers are with the slab held still, so by the reduced mass the stretch of a bond to one of its atoms is too low, by up to about half where that atom is much the lighter. The layer is held still too, so the stretch of a heavy atom's bond to one of its light atoms can be several times too low. The layer's copies are spectators, and whatever the equation names is added to them. Every structure has that same count, which stay whole on the slab but are arranged anew, and its energy is taken against the layer alone, as its own search arranged it, which needn't be the lowest way. What is added can squeeze the spectators into the rest of a small cell, which can cost more than on a wide face at this coverage. Only a metal atom that is added, bare or in a complex, may bond to spectators, and not if one of its ligands is their like. Any other bond to one counts as another species, and so as another step. Whether such a layer would form, or last at a process's temperature, isn't tested here.", "the_layer_alone_in_rev-vdW-DF2": {"copies_by_their_bonds": {"C to 1 Mo; C to 2 Mo; C to 3 Mo; H to 1 Mo (×2)": 2, "C to 1 Mo; C to 3 Mo (×2); H to 1 Mo (×2)": 1}}, "known_errors": ["Against 9 binding energies of H, O and small molecules on Ru, Rh and Ir, derived from measurements, the mean absolute error was 0.33 eV (29% of the mean size) in rev-vdW-DF2, 0.49 (43%) in r²SCAN+rVV10, 0.33 (29%) in optB88-vdW and 0.29 (25%) in RPBE. In rev-vdW-DF2, all of them were too strong. RPBE's error is mostly that of NH₃ and two alkanes, which it binds too weakly or not at all. In rev-vdW-DF2, 7 differences between them of over 0.2 eV (0.61 on average) were 25% off, and 100% had the right sign. So rev-vdW-DF2 missed our pass mark (0.2 eV and 25%, with differences under 50% off and 85% right in sign). Trends between faces are barely tested. No measured case had a halogen, a precursor or a large ligand, or was on Mo or a compound.", "That check is of clean faces. Among spectators only two values were checked, water's binding among O on Ru and CO's barrier to burning among O on Rh (with 0.44 of a layer, against the measured 0.5), and the mean absolute error was 0.18 eV (20% of the mean size) in rev-vdW-DF2, 0.33 (37%) in r²SCAN+rVV10, 0.18 (21%) in optB88-vdW and 0.27 (30%) in RPBE. These are too few for a pass.", "A lower arrangement may exist. A fragment that is no step's reactant has seldom had such a start.", "Of 161 random states and tops on covered faces, a search twice as long from another seed found one lower by over 0.1 eV for 29 (18%), by 1.12 eV at most, and only a higher one for 25. It found one for 1 of the 2 that had none.", "In 14 random cases with no spin in the narrower cells, VASP's r²SCAN+rVV10 gave the saddles' heights over their two ends within 0.008 eV of this program's on average (1.0% of their mean size), and 0.04 eV at worst."], "search": "The learned potential PET-MAD relaxed 72 starts, and then 32 changes to the lowest. Some were set aside, as it broke up (5 starts); a spectator broke up (2 starts). Another learned potential relaxed the lowest again. DFT relaxed 5 of the proposed structures.", "reaction": "CH4(g) + H2O(g) → CHOH* + 2 H2(g)", "its_energy_eV": {"covered": {"rev-vdW-DF2": 1.13, "r²SCAN+rVV10": 1.18, "optB88-vdW": 1.13, "RPBE": 1.98, "range": "0.85 eV, 63% of their mean size (0.05 eV without RPBE)", "signs": "agree"}, "clean": {"rev-vdW-DF2": 0.97, "r²SCAN+rVV10": 1.02, "optB88-vdW": 0.99, "RPBE": 1.75}}, "rise_from_the_clean_face_eV": {"rev-vdW-DF2": 0.17, "r²SCAN+rVV10": 0.15, "optB88-vdW": 0.13, "RPBE": 0.23, "range": "0.10 eV, 59% of their mean size (0.04 eV without RPBE)", "signs": "agree"}, "in_rev-vdW-DF2": {"bonded": "C to 3 Mo; O to 1 Mo", "bonded_on_the_clean_face": "C to 3 Mo; H to 1 Mo; O to 1 Mo", "bonds_to_the_slab_Å": {"C1–Mo(s)": [2.15, 2.25, 2.3], "O3–Mo(s)": [2.31]}, "own_bonds_Å": {"C1–H2": 1.12, "C1–O3": 1.49, "O3–H4": 0.98}, "bader_charge_e": -0.82, "bader_charges_e": {"C1": -0.36, "H2": 0.0, "O3": -1.02, "H4": 0.55}, "work_function_eV": {"the_layer_alone": 3.64, "with_it": 3.56}, "wavenumbers_cm-1": "147 162 216 362 418 526 564 722 1049 1144 2757 3547", "to_the_nearest_spectators_Å": ["H4–H(l) 2.17", "H2–H(l) 2.26", "C1–H(l) 2.84"], "structure_Å": "C1 0.00 0.00 1.42; H2 -0.94 -0.14 2.01; O3 1.06 -0.70 2.20; H4 1.76 -0.03 2.39; Mo(s) -1.40 -1.00 -0.10; Mo(s) 0.36 1.58 0.01; Mo(s) 1.31 -1.05 -0.07; H(l) 3.47 1.26 2.06; H(l) -1.89 -2.16 2.37; H(l) 0.70 2.61 2.30"}, "doubts": ["Some of these results are doubtful; see the notes after them."], "notes_on_the_results": {"doubts": ["In rev-vdW-DF2 2 of 5 starts of CHOH* didn't stay as they were. The lowest of those became CH* + OH*, 1.30 eV below the given state, which may be short-lived.", "In rev-vdW-DF2 1 of 5 starts of CHOH* on the clean face didn't stay as they were. The lowest of those became COH* + H*, 0.67 eV below the given state, which may be short-lived."]}, "run_times": ["a search for a fragment's layers with the learned potential PET-MAD (128 atoms): 2,305 s on 16 vCPUs (AMD EPYC).", "anneals by molecular dynamics, and relaxations with a learned potential, and not DFT (88 atoms): 115 s on one shared H100.", "relaxations with a learned potential, and not DFT, 2 runs (88 to 92 atoms): 1 to 2 s each on one shared H100.", "rev-vdW-DF2 relaxation of a slab in our DFT code, 9 runs (88 to 92 atoms): 65 to 296 s each on 16 vCPUs (AMD EPYC, Intel Xeon).", "rev-vdW-DF2 single point on a slab in our DFT code, with a search for lower electronic states, 4 runs (88 to 92 atoms): 32 to 379 s each on 16 vCPUs (AMD EPYC).", "a search for a fragment's poses with the learned potential PET-MAD (68 atoms): 107 s on 16 vCPUs (AMD EPYC).", "a search for a fragment's poses among spectators with the learned potential PET-MAD (92 atoms): 934 s on 16 vCPUs (Intel Xeon).", "r²SCAN+rVV10 single point on a slab in our DFT code, with a search for lower electronic states, 2 runs (88 to 92 atoms): 117 to 367 s each on 16 vCPUs (AMD EPYC, Intel Xeon).", "optB88-vdW single point on a slab in our DFT code, with a search for lower electronic states, 2 runs (88 to 92 atoms): 44 to 111 s each on 16 vCPUs (AMD EPYC, Intel Xeon).", "RPBE single point on a slab in our DFT code, with a search for lower electronic states, 2 runs (88 to 92 atoms): 41 to 89 s each on 16 vCPUs (AMD EPYC, Intel Xeon).", "rev-vdW-DF2 force constants of an adsorbate by finite differences in our DFT code (92 atoms): 758 s on 16 vCPUs (Intel Xeon)."]}